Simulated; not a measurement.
{"formula": "Ti6NbZn", "space_group": "P4/mmm", "property": "optical response and colour of a metal", "method": {"name": "r²SCAN", "program": "dft", "known_error": "In our tests on 21 metals, its reflectance near 633 nm missed the measured one by 4 percentage points in the median, but by 19 to 28 in copper, TiN and AuAl₂, and in an earlier test by 38 in VN."}, "notes": ["The spectrum is that of independent particles, without local fields or spin–orbit coupling. The free electrons' damping isn't calculated, but taken as 0.1 eV. The transitions between bands are smeared by 0.1 eV, and their lifetimes, which would smooth peaks and dips, are left out.", "A reflectance is a flat surface's at normal incidence, and the colour is that of its mirror reflection in daylight. They and ε are means over polarisations. The film is free-standing and has that mean ε, and the sunlight is AM1.5G. The sphere is far smaller than the wavelength, and a value for a range is a mean over photon energy. The dip is the lowest clear local minimum from 390 to 750 nm, and its place is only rough.", "These are the figures of the magnetic order that is given, and can change much with that order. The plasma energy and colour can be far off if the moments are false.", "The lowest plasmon is taken as the first energy at which ε₁ rises through zero with an ε₂ under 2, or under 5 if that zero is sharp. The strongest peak of energy loss can lie far higher. Over 8 eV ε₁ often grazes zero, so the plasmon can be many eV wide, and another zero could have counted. Its energy hasn't been tested against measurement.", "The remaining notes are on the crystal's structure and ground state.", "r²SCAN can give a metal moments that are too large, or that the real one lacks, and can choose the wrong order."], "values": {"unscreened_plasma_energy_of_free_electrons_eV": 3.75, "least_unscreened_plasma_energy_over_polarisations_eV": 3.63, "polarisation_of_plasmon_and_onset": "none, as they are those of the mean ε", "lowest_plasmon_eV": 17.1, "interband_onset_eV": null, "reflectance_percent": {"450 nm": 48, "550 nm": 52, "633 nm": 57, "650 nm": 58}, "permittivity_at_633_nm": {"ε1": -4.7, "ε2": 18}, "dip_in_reflectance": {"wavelength_nm": 440, "reflectance_percent": 48}, "interband_ε2": {"0.5 eV": 81, "0.75 eV": 62, "1 eV": 48, "1.25 eV": 33, "1.5 eV": 29, "2 eV": 17, "3 eV": 16, "5 eV": 6.7}, "plasmonic_quality_−ε1/ε2_at_633_nm": 0.27, "colour_CIELAB": {"L*": 78, "a*": 2, "b*": 4, "C*": 4}, "sunlight_absorbed_by_an_opaque_piece_percent": 39, "daylight_through_a_10_nm_film_percent": 27, "width_of_hyperbolic_range_eV": 0.0, "absorption_of_a_small_sphere_in_water_um2_per_um3": {"400 to 700 nm": 15, "700 to 1350 nm": 4.7}, "mean_interband_ε2_from_800_to_2500_nm": 48}, "structure": {"cell": {"a": 6.241, "c": 3.488}, "sites": [["Ti", "2e", 0, 0.5, 0.5], ["Ti", "4j", 0.2508, 0.2508, 0], ["Nb", "1b", 0, 0, 0.5], ["Zn", "1d", 0.5, 0.5, 0.5]], "relaxed_in": "r²SCAN", "starting_structure": "a calculated one from the Alexandria database"}, "ground_state": {"method": "r²SCAN", "program": "dft", "energy_above_hull_meV_per_atom": 49, "magnetic_order": "ferrimagnetic"}, "notes_on_the_results": {"notes": ["The free electrons' plasma energy is 3.75 eV (3.6 across c and 4.0 along c). The mean ε₁ first rises through zero at 2.40 eV, but with an ε₂ of 16 that is too damped to count as a plasmon. The lowest zero that is sharp, or has little loss, is the plasmon at 17.10 eV.", "Up to 8 eV, the mean ε₂ of the transitions between bands has a local peak of 5.2 at 7.3 eV. It is already over 1 at 0.3 eV, the lowest energy that is looked at, so no onset is given. A clear window, in which it stays under 1 just above the plasmon, is looked for only where the plasmon lies under 5 eV.", "At 633 nm, by axis, ε is −7.6 + 19i across c and 0.94 + 15i along c. Depending on the polarisation, it reflects 62% across c and 47% along c, a contrast of 14 points by the unrounded values.", "The absorption of a small sphere of it in water has no strong, clear peak between 0.5 and 5 eV, but rises to 73 μm² per μm³ by 5 eV. The sphere's plasmon needs ε₁ near −3.5 and a small ε₂.", "From 1.91 eV to 2.76 eV, ε₁ is negative for one polarisation and positive for another, and that is the widest of several such stretches. But to count as hyperbolic it has to be larger in size than ε₂ in both, and no such range is 0.05 eV wide. Within that stretch it comes nearest at 2.23 eV, where ε is −3.6 + 16i across c and 3.6 + 16i along c."]}, "run_times": {"this_property": ["r²SCAN single point with independent-particle optics (8 atoms, 640 k-points, 160-point k-mesh for the optics, 130 bands, k·p interpolation between the k-points, spin-polarised): 2.5 min on 4 vCPUs (AMD EPYC)."]}}